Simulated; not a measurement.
{"formula": "NaPbF5", "space_group": "C2/c", "property": "band gap", "method": {"name": "HSE06, without phonons or spin–orbit coupling, but for the values that name the coupling", "program": "dft"}, "notes": ["The change that spin–orbit coupling makes to the gap is from HSE06 made self-consistent with it.", "Coordinates of k are in the reciprocal axes of the conventional cell."], "structure": {"cell": {"a": 9.392, "b": 6.693, "c": 8.294, "beta": 116.49}, "sites": [["Na", "4e", 0, 0.4736, 0.25], ["Pb", "4a", 0, 0, 0], ["F", "4e", 0, 0.1001, 0.25], ["F", "8f", 0.0336, 0.2952, 0.9663], ["F", "8f", 0.2374, 0.0485, 0.6326]], "relaxed_in": "r²SCAN", "starting_structure": "a calculated one from the Alexandria database"}, "values": {"band_gap_eV": 4.89, "gap_type": "indirect", "valence_top_at": "zone-boundary point k = (0.5, 0.5, 0)", "conduction_bottom_at": "Γ", "least_direct_gap_eV": 5.0, "least_direct_gap_at": "Γ", "band_gap_with_spin_orbit_eV": 4.9, "least_direct_gap_with_spin_orbit_eV": 5.01}, "ground_state": {"method": "r²SCAN", "program": "dft", "energy_above_hull_meV_per_atom": 21, "band_gap_eV": 3.61, "band_gap_with_spin_orbit_eV": 3.64, "magnetic_order": "none"}, "notes_on_the_results": {"on_the_method": {"known_error": "In our tests on ten ionic halides to which it gave 4 to 6 eV, HSE06 was 1.1 to 2.6 eV narrower than the measured band gap."}}, "run_times": {"this_property": ["HSE06 single point with band energies, 2 runs (14 atoms): 9 s (18 k-points, bands at 1 k-point) and 13 s (30 k-points, bands at 5 k-points) on 16 vCPUs (Intel Xeon).", "HSE06+SOC single point with band energies (14 atoms, 18 k-points, bands at 1 k-point): 54 s on 16 vCPUs (Intel Xeon).", "Together these used 20 vCPU-minutes."]}}